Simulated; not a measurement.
{"formula": "TbBi2O4I", "space_group": "P4/mmm", "property": "phonon spectrum", "method": {"name": "harmonic phonons by finite displacements in r²SCAN", "program": "Our DFT code for the forces and phonopy 4.13 for the interpolation, with our own scripts for the force constants and sums", "known_error": "In our tests of r²SCAN on insulators without moments, the highest optical frequency at Γ, without any longitudinal shift, was typically 1.3% from the measured one (91 crystals) and the entropy at 298 K 1.2% (62), with nine in ten within about 6 and 4%, but one soft polar mode was 30% too low."}, "notes": ["The force constants are from frozen waves at 7 distinct wavevectors, on a superlattice that is at least 11 Å across.", "The LO–TO splitting is from Born charges and ε∞ found by perturbation theory in our DFT code with r²SCAN.", "The sums over the modes are given whether or not the crystal survives to each temperature, and leave out anharmonicity and thermal expansion.", "The sums also lack the part of the 4f electrons that are held in the core.", "An instability between the calculated wavevectors could be missed, as could a weak one to a uniform strain.", "The Debye temperature is that of a Debye spectrum with the same mean frequency, and can lie far from the usual one, which rests on the sound waves.", "The dispersion's lines are in the reciprocal axes of the conventional cell, and run from Γ up to the wave that doubles the primitive cell. A point with * is interpolated, which is least sure for the lowest branches, and can make a real mode imaginary. At ζ = 0 the longitudinal modes have their shift for that direction.", "The vibrations are calculated without spin–orbit coupling, which can shift them with such heavy atoms.", "Our tests of these vibrations against measurement had no crystal with a partly filled 4f shell in the core.", "The remaining notes are on the crystal's structure and ground state.", "Tb is calculated as trivalent, with its 4f electrons held in the core, so their moment and levels are left out. Its PAW file is pslibrary's, regenerated with an added f projector that was set by agreement with VASP.", "Tb's filled 4f level can really lie above the anions' bands, and narrow the gap greatly.", "The gap in r²SCAN is typically 20 to 30% too narrow, by our tests.", "With spin–orbit coupling a gap in r²SCAN is usually too narrow, so it needn't be nearer the real one than the gap without.", "The ground state's values with spin–orbit coupling are our DFT code's without it, plus the changes that VASP finds in r²SCAN, since our DFT code can't add it with our PAW files that hold 4f electrons in the core."], "caution": "The crystal's structure or ground state is in some doubt; see the notes after the results.", "values": {"has_imaginary_modes": false, "highest_frequency_cm-1": 562, "optical_frequencies_at_gamma_cm-1": [56, 56, 58, 58, 67, 105, 105, 122, 191, 259, 259, 265, 265, 302, 399, 427, 445, 445, 450, 450, 534], "frequencies_at_zone_boundary_cm-1": {"Z": [23, 23, 40, 45, 45, 63, 63, 76, 105, 105, 126, 192, 260, 260, 263, 263, 302, 427, 446, 446, 450, 450, 516, 534], "X": [52, 59, 69, 70, 72, 86, 99, 99, 102, 143, 164, 167, 240, 360, 366, 367, 378, 397, 398, 403, 434, 476, 494, 494], "R": [52, 59, 69, 69, 79, 88, 91, 102, 106, 133, 167, 168, 241, 361, 367, 370, 373, 396, 398, 402, 439, 466, 493, 502], "M": [61, 94, 94, 98, 98, 111, 112, 123, 135, 135, 180, 180, 183, 233, 271, 271, 282, 282, 382, 382, 451, 531, 532, 562], "A": [62, 96, 96, 96, 96, 112, 115, 118, 134, 134, 180, 180, 183, 233, 271, 271, 283, 283, 382, 382, 454, 529, 539, 556]}, "dispersion_cm-1": {"(ζ, 0, 0)": {"ζ = 0": [0, 0, 0, 56, 58, 58, 67, 67, 105, 108, 121, 191, 259, 265, 265, 302, 398, 399, 427, 445, 450, 450, 514, 534], "ζ = 1/8*": [18, 30, 45, 57, 61, 62, 74, 75, 104, 110, 128, 180, 269, 272, 275, 306, 397, 400, 421, 443, 447, 455, 513, 530], "ζ = 1/4*": [41, 48, 60, 62, 67, 78, 87, 91, 103, 117, 146, 168, 262, 298, 303, 329, 393, 406, 412, 434, 437, 465, 508, 518], "ζ = 3/8*": [52, 58, 63, 68, 69, 87, 94, 100, 102, 134, 162, 164, 246, 336, 340, 352, 386, 401, 417, 418, 424, 473, 500, 502], "ζ = 1/2": [52, 59, 69, 70, 72, 86, 99, 99, 102, 143, 164, 167, 240, 360, 366, 367, 378, 397, 398, 403, 434, 476, 494, 494]}, "(ζ, ζ, 0)": {"ζ = 0": [0, 0, 0, 56, 58, 58, 67, 67, 105, 108, 121, 191, 259, 265, 265, 302, 398, 399, 427, 445, 450, 450, 514, 534], "ζ = 1/8*": [27, 33, 60, 61, 66, 73, 75, 84, 103, 119, 128, 176, 246, 253, 299, 310, 399, 411, 413, 437, 443, 466, 516, 527], "ζ = 1/4*": [57, 63, 63, 81, 82, 88, 94, 99, 111, 149, 150, 161, 220, 247, 278, 323, 369, 391, 422, 425, 425, 502, 514, 534], "ζ = 3/8*": [60, 86, 92, 92, 94, 95, 102, 117, 122, 147, 172, 173, 216, 231, 258, 299, 307, 321, 398, 401, 444, 525, 526, 552], "ζ = 1/2": [61, 94, 94, 98, 98, 111, 112, 123, 135, 135, 180, 180, 183, 233, 271, 271, 282, 282, 382, 382, 451, 531, 532, 562]}, "(0, 0, ζ)": {"ζ = 0": [0, 0, 0, 56, 56, 58, 58, 93, 105, 105, 121, 192, 259, 259, 265, 265, 302, 427, 445, 445, 450, 450, 516, 534], "ζ = 1/8*": [8, 8, 13, 54, 54, 60, 60, 90, 105, 105, 122, 192, 259, 259, 265, 265, 302, 427, 445, 445, 450, 450, 516, 534], "ζ = 1/4*": [15, 15, 26, 50, 50, 62, 62, 85, 105, 105, 124, 192, 259, 259, 265, 265, 302, 427, 446, 446, 450, 450, 516, 534], "ζ = 3/8*": [21, 21, 36, 46, 46, 63, 63, 79, 105, 105, 126, 192, 260, 260, 264, 264, 302, 427, 446, 446, 450, 450, 516, 534], "ζ = 1/2": [23, 23, 40, 45, 45, 63, 63, 76, 105, 105, 126, 192, 260, 260, 263, 263, 302, 427, 446, 446, 450, 450, 516, 534]}}, "density_of_states": {"bin_width_cm-1": 40, "percent_of_modes": [1, 16, 20, 7, 6, 2, 6, 6, 5, 5, 11, 3, 7, 4, 0]}, "mean_frequency_cm-1": 244, "mean_frequency_by_element_cm-1": {"Tb": 127, "Bi": 111, "O": 382, "I": 72}, "debye_temperature_of_the_mean_frequency_K": 468, "widest_gap_cm-1": 0, "zero_point_energy_meV_per_atom": 45.3, "vibrational_free_energy_meV_per_atom": {"50 K": 45, "100 K": 41, "200 K": 24, "298 K": -2, "600 K": -122, "1000 K": -339}, "vibrational_entropy_J_per_K_mol_atoms": {"50 K": 4.1, "100 K": 10.7, "200 K": 21.5, "298 K": 29.6, "600 K": 45.6, "1000 K": 58.1}, "isochoric_heat_capacity_J_per_K_mol_atoms": {"50 K": 7.0, "100 K": 12.4, "200 K": 18.7, "298 K": 21.5, "600 K": 24.0, "1000 K": 24.6}, "isochoric_specific_heat_at_298_K_J_per_g_K": 0.224, "mean_on_site_force_constant_N_per_m": {"Tb": 181, "Bi": 203, "O": 148, "I": 43}, "rms_displacement_along_one_axis_at_298_K_Å": {"Tb": 0.077, "Bi": 0.076, "O": 0.085, "I": 0.116}, "rms_displacement_along_one_axis_at_0_K_Å": {"Tb": 0.032, "Bi": 0.03, "O": 0.056, "I": 0.044}, "rms_displacement_by_axis_at_298_K_Å": {"Tb": {"c": 0.089, "perpendicular to c": 0.07}, "Bi": {"c": 0.078, "perpendicular to c": 0.075}, "O": {"c": 0.095, "perpendicular to c": 0.08}, "I": {"c": 0.131, "perpendicular to c": 0.107}}}, "structure": {"cell": {"a": 3.918, "c": 9.684}, "sites": [["Tb", "1a", 0, 0, 0], ["Bi", "2h", 0.5, 0.5, 0.2549], ["O", "4i", 0, 0.5, 0.1426], ["I", "1b", 0, 0, 0.5]], "relaxed_in": "r²SCAN", "starting_structure": "a measured one from the Crystallography Open Database"}, "ground_state": {"method": "r²SCAN", "program": "our DFT code", "energy_above_hull_meV_per_atom": 0, "magnetic_order_without_4f_moments": "none"}, "notes_on_the_results": {"notes": ["The optical frequencies at Γ are without the shift of the longitudinal modes, which takes none above the highest.", "The zone's boundary is listed only where a wave doubles the cell. The softest mode there has 67% of its kinetic energy on Bi and 24% on Tb, and moves the atoms mostly perpendicular to c.", "The spectrum has no gap wider than 6 cm⁻¹.", "The remaining notes are on the crystal's structure and ground state.", "The ground state's band edges weren't searched for again with spin–orbit coupling, so its gap with that may be too wide."]}, "run_times": {"this_property": ["Our DFT code, r²SCAN single point, 9 runs (8 atoms, 144 k-points): 11 to 24 s each on 4 vCPUs (AMD EPYC), summing to 3.3 min.", "Our DFT code, r²SCAN single point, 24 runs: from 11 s (16 atoms, 72 k-points) to 41 s (32 atoms, 36 k-points) on 16 vCPUs (AMD EPYC), summing to 8.7 min.", "Our DFT code, r²SCAN DFPT permittivity and Born charges with their ground state (8 atoms, 100 k-points, 400-point k-mesh for the field's response in a reduced basis, 864-point k-mesh for the sum of the electric susceptibility): 2.1 min on 4 vCPUs (AMD EPYC).", "phonopy, phonon spectrum and thermal properties from given force constants (8 atoms): 3 s on 4 vCPUs (AMD EPYC).", "phonopy, phonon density of states from given force constants (8 atoms): 2 s on 4 vCPUs (AMD EPYC).", "phonopy, phonon dispersion from given force constants (8 atoms): 2 s on 4 vCPUs (AMD EPYC).", "Together these used 2.7 vCPU-hours."]}}